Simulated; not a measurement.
{"formula": "Mg2AsN3", "space_group": "Cmc2_1", "property": "point defect", "of": {"defect": "As on N's site", "site": ["N", "8b", 0.1494, 0.1884, 0.4138]}, "method": {"name": "DD-RSH-CAM supercell at one k-point, with the atoms held where r²SCAN left them after a search in PBEsol, and corrected for its size", "program": "VASP 6.6.1, with our DFT code for the band gap and the permittivities, and pydefect 0.10.1 for the correction"}, "notes": ["The remaining notes are on the crystal's structure and ground state.", "The gap in r²SCAN is typically 20 to 30% too narrow, by our tests."], "caution": "Some of these results are doubtful; see the notes after them.", "values": {"host_band_gap_eV": 4.95, "stable_charges": [4, 2, 1, 0, -2], "further_charges_may_be_stable": true, "transition_levels": [{"charges": "+4/+2", "above_valence_band_eV": 0.7, "below_conduction_band_eV": 4.25}, {"charges": "+2/+1", "above_valence_band_eV": 0.81, "below_conduction_band_eV": 4.15}, {"charges": "+1/0", "above_valence_band_eV": 1.55, "below_conduction_band_eV": 3.41}, {"charges": "0/-2", "above_valence_band_eV": 4.49, "below_conduction_band_eV": 0.46}]}, "structure": {"cell": {"a": 9.93, "b": 5.745, "c": 5.036}, "sites": [["Mg", "8b", 0.1661, 0.163, 0], ["As", "4a", 0, 0.3334, 0.5005], ["N", "4a", 0, 0.3675, 0.8674], ["N", "8b", 0.1494, 0.1884, 0.4138]], "relaxed_in": "r²SCAN", "starting_structure": "a calculated one, made by putting other elements into a structure from the Materials Project or the Crystallography Open Database and relaxing it with the learned potential PET-OMat"}, "ground_state": {"method": "r²SCAN", "program": "our DFT code", "energy_above_hull_meV_per_atom": 0, "magnetic_order": "none"}, "notes_on_the_results": {"notes": ["Charges from +4 to −2 were calculated, in a supercell of 72 atoms whose images lie 9.9 Å apart. There, at one mean-value k-point, away from Γ, VASP relaxed 26 defect structures with PBEsol, and then, with r²SCAN, the best at each charge that the defect held. A relaxation stops, often at its first step in the second functional, once it is predicted to gain under 4 meV more in the first or 8 meV in the second, and that gain is counted. One that runs out of steps may have up to 50 meV left. The size correction (after Kumagai and Oba) uses a static permittivity of 7.6 to 10.5 by axis. Of two sites it is on the one that is lowest at a charge of 0, by 0.38 eV in PBEsol. Its other charges were started only there, and on another site its levels may differ.", "VASP then ran DD-RSH-CAM on eight of the defect's structures and on the perfect cell, with the atoms held. Those are the states that were stable in r²SCAN or might become so, and the hybrid hasn't tested any other charge. The valence-band top is the perfect cell's highest level, moved by r²SCAN's step from its k-point to the true top, and the gap of 5.0 eV is DD-RSH-CAM's by our DFT code. DD-RSH-CAM's share of exact exchange falls from 100% at short range to 23% at long range, which is the inverse of the crystal's electronic permittivity, and is half way between at 0.4 Å.", "As the Fermi level rises through the gap, the defect's charge goes from +4 to +2, then +1, then 0, then −2. (+4/+2) lies 0.70 eV above the valence-band top and 4.25 eV below the conduction-band bottom. It takes more than one electron at once, but there the charge +3 lies 0.02 eV higher, so near that a negative U isn't shown. (+2/+1) lies 0.81 eV above the valence-band top and 4.15 eV below the conduction-band bottom. (+1/0) lies 1.55 eV above the valence-band top and 3.41 eV below the conduction-band bottom. (0/−2) lies 4.49 eV above the valence-band top and 0.46 eV below the conduction-band bottom. It takes more than one electron at once (negative U), and there the charge −1 lies 0.66 eV higher.", "Counting from the valence-band top, the study from r²SCAN's energies, in HSE06's gap of 4.1 eV, has (+4/+3) at 0.02 eV; (+3/+2) at 0.10 eV; (+2/+1) at 0.48 eV; (+1/0) at 1.13 eV; (0/−2) at 3.78 eV. That puts (+4/+3) 4.09 eV, (+3/+2) 4.01 eV, (+2/+1) 3.63 eV, (+1/0) 2.97 eV and (0/−2) 0.32 eV below HSE06's conduction-band bottom.", "At a charge of 0, it has 1 As at 2.20 Å and 3 Mg at 2.38 to 2.50 Å, where N had 1 As at 1.76 Å and 3 Mg at 2.07 to 2.10 Å, and lies 0.3 Å off the site. At a charge of +1, with one unpaired electron and 51% of the atoms' spin on one As, it has 1 As at 2.25 Å and 3 Mg at 2.41 to 2.59 Å, where N had 1 As at 1.76 Å and 3 Mg at 2.07 to 2.10 Å, and lies 0.3 Å off the site. At a charge of −2, it has 1 As at 2.29 Å and 4 Mg at 2.37 to 2.97 Å, where N had 1 As at 1.76 Å and 4 Mg at 2.07 to 2.96 Å, and one N atom has moved 0.9 Å away from the defect's site. At a charge of +2, with two unpaired electrons and 74% of the atoms' spin on one As and two N, it has 1 As at 2.31 Å and 3 Mg at 2.49 to 2.53 Å, where N had 1 As at 1.76 Å and 3 Mg at 2.07 to 2.10 Å, and lies 0.4 Å off the site, and one Mg atom has moved 0.7 Å away from the defect's site. At a charge of +4, it has 2 N at 1.95 Å, where N had 1 As at 1.76 Å and 3 Mg at 2.07 to 2.10 Å (of which 3 Mg are now 2.48 to 2.70 Å away and 1 As is now 2.77 Å away), and lies 1.2 Å off the site, and 2 Mg atoms have moved 0.8 to 1.0 Å away from the defect's site.", "At a charge of −2, DD-RSH-CAM leaves a force of 0.8 eV/Å, net of any in the perfect cell, on an atom, so that state might gain up to some tenths of an eV by relaxing.", "No charge more positive than +4 was calculated, though it may reach one, so a level may be missing. Each charge's spin was chosen at a k-point that splits degenerate levels, and in PBEsol unless another came close there, so a higher one may be the true one. An electron that might trap itself beside it wasn't sought. Only the nearest neighbours are listed, so longer bonds may be left out.", "In r²SCAN another spin lay about as low at a charge of +2. The hybrid wasn't run with that spin, so such a charge may be more stable than it seems here."], "on_the_method": {"known_error": "This sort of defect wasn't checked systematically, but donors' levels deeper than 0.1 eV were 0.4 eV from measured ones on average, and anion vacancies' 0.2 eV."}}, "run_times": {"this_property": ["Our DFT code, r²SCAN DFPT permittivity and Born charges with their ground state (12 atoms, 72 k-points, further k-points of its own for the field's response): 10 s on 16 vCPUs (AMD EPYC).", "Our DFT code, RPA@r²SCAN dielectric matrix at one q-point with its ground state (12 atoms, 4 k-points, 1,289 empty bands, 150 eV screening cutoff): 35 s on 16 vCPUs (Intel Xeon).", "Our DFT code, DD-RSH-CAM single point (12 atoms, 36 k-points): 19 s on 16 vCPUs (AMD EPYC).", "Our DFT code, DD-RSH-CAM's screened stand-in single point with band energies (12 atoms, 36 k-points, bands at 3 k-points): 42 s on 16 vCPUs (Intel Xeon).", "Our DFT code, r²SCAN single point (12 atoms, 72 k-points): 6 s on 4 vCPUs (Intel Xeon 6975P-C).", "Our DFT code, HSE06 single point with band energies (12 atoms, 36 k-points, bands at 3 k-points): 38 s on 16 vCPUs (Intel Xeon).", "Our DFT code, r²SCAN single point with band energies (12 atoms, 126 k-points, bands at 4 k-points): 8 s on 4 vCPUs (AMD EPYC 9R14).", "Our DFT code, r²SCAN DFPT Γ-point phonons, permittivity and Born charges with their ground state (12 atoms, 72 k-points, further k-points of its own for the field's response): 28 s on 16 vCPUs (AMD EPYC).", "pydefect, finite-size charge corrections, 42 runs: 2 to 4 s each on 4 vCPUs, summing to 97 s.", "Its runs, timed or not, include those on the perfect crystal, and the semilocal search for the defect's structures."]}}